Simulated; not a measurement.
{"formula": "Nb3B2S", "space_group": "P6_3/mmc", "property": "orbital make-up of the electronic states", "method": {"name": "r²SCAN, with Löwdin's projections of the states", "program": "our DFT code", "known_error": "In our tests on 61 crystals, our DFT code and VASP agreed within 0.05 eV on a centre and 1 point on a share nine times in ten, but another choice of orbitals often changes a share by 10 to 60% of itself, and typically moves a centre by 0.1 eV, or by 0.3 for an early metal's d and 0.7 for a metal's p."}, "notes": ["Our DFT code projects the states on free atoms' orbitals, made orthogonal by Löwdin's method, and our own script averages over energy, so counts and shares are approximate.", "A shell's centre is the mean energy of the middle 80% of its filled states, over all its element's atoms, and its marks are the means around their 10% and 90% points. Its count includes its share of the bonds, so a formally empty shell has one too.", "Energies are from the Fermi level, and states are counted down to −17 eV. A shell may have gaps between its marks, so its centre is a mean and needn't be a level. Weight in a distant band can pull a mark far out, and the centre too.", "Densities of states are of both spins, and are converged to about 5%, except beside narrow peaks and in dips. Those at the Fermi level are averaged over about 0.1 eV, so beside a steep edge they take in its tail.", "The rest of the states lies in shells that aren't named, such as most elements' outer s, or in no orbital, as between the atoms. Most metals' empty p shells aren't projected on, so their neighbours' counts and shares take in part of that weight."], "values": {"filled_shells": {"Nb 4d": {"electrons_per_atom": 4.1, "centre_eV": -3.68, "lower_mark_eV": -7.6, "upper_mark_eV": -1.1}, "B 2p": {"electrons_per_atom": 2.4, "centre_eV": -3.39, "lower_mark_eV": -5.4, "upper_mark_eV": -2.0}, "S 3p": {"electrons_per_atom": 4.4, "centre_eV": -5.81, "lower_mark_eV": -7.6, "upper_mark_eV": -3.4}}, "states_at_the_fermi_level_per_eV_per_atom": 0.35, "mean_states_per_eV_per_atom_in_ranges_from_the_fermi_level": {"−1.5 to 0 eV": 0.26, "−0.3 to 0 eV": 0.24, "0 to 0.3 eV": 0.49, "0 to 1.5 eV": 0.59}, "shares_at_the_fermi_level_percent": {"Nb 4d": 82, "B 2p": 8, "S 3p": 4, "the rest": 5}, "states_at_the_fermi_level_per_eV_per_atom_of_its_element": {"Nb 4d": 0.58, "B 2p": 0.086, "S 3p": 0.092}}, "structure": {"cell": {"a": 3.331, "c": 16.894}, "sites": [["Nb", "2a", 0, 0, 0], ["Nb", "4f", "1/3", "2/3", 0.1465], ["B", "4f", "1/3", "2/3", 0.5777], ["S", "2b", 0, 0, 0.25]], "relaxed_in": "r²SCAN", "starting_structure": "a calculated one from the Open Quantum Materials Database"}, "ground_state": {"method": "r²SCAN", "program": "our DFT code", "energy_above_hull_meV_per_atom": 87, "magnetic_order": "none"}, "notes_on_the_results": {"notes": ["Within 1.5 eV of the Fermi level the density of states, per eV and atom and averaged over about 0.1 eV, is highest (0.83) at the upper end of that range. Within 1.5 eV of the Fermi level it is lowest (0.19) at −0.40 eV."]}, "run_times": {"this_property": ["Our DFT code, r²SCAN single point with density of states (12 atoms, 432 k-points, 2,116-point k-mesh for the density of states): 12 s on 16 vCPUs (AMD EPYC)."]}}